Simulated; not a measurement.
{"material": "amorphous In₆₂Ga₃₈ oxide", "family": "amorphous oxide semiconductors", "design": {"base": "In", "second": "Ga", "second_percent": 38, "third": null, "third_percent": 0, "fourth": null, "fourth_percent": 0}, "nominal_atomic_percent": {"Ga": 15.2, "In": 24.8, "O": 60.0}, "method": "One cell of this glass, which learned potentials quenched from the melt and DFT then relaxed. One cell's values scatter about the glass's. Springs kept the hot anions from pairing. So fast a quench leaves more disorder than a real glass has, and the composition may really crystallise or unmix. VASP then calculated the cells in r²SCAN+rVV10 at one k-point, without spin. A cell counts as relaxed if no force is over 0.15 eV/Å. A learned potential proposes how the ions follow a strain or a field, and directions in which it slides are pinned. That can leave one cell's modulus a fifth too high. The moduli are Voigt's averages, an upper bound. Neighbours are counted within 1.32 times the cation's usual distance to its three nearest anions, and their means are over the cations. The mean bond length averages each kind of bond's median. The formation energy is from the elements' crystals and molecules, whose runs had their own cutoff and k-meshes, with no correction. The electrons' responses are plain r²SCAN's. ε∞ is from our DFT code, by perturbation theory on a 3×3×3 mesh, with the cells as VASP had relaxed them. The ions' part of κ is VASP's, with Born charges from a finite field at one k-point. The spectrum is VASP's, of independent electrons on a 3×3×3 mesh, with the empty bands raised by HSE06's shift. Tauc's line is fitted where α is 30,000 to 200,000 per cm, and no gap is given where it ends well below the cells' lowest transitions. The index is at 633 nm, from our DFT code's ε∞, with that spectrum's dispersion.", "check_against_measurements": {"summary": "Against measurements on dense films and bulk glasses of oxides and oxynitrides, this method's mean error, and its root-mean-square error in a change, were: density 1% low and 5% (45 cases); Young's modulus 18% low and 21% (29 cases); index 1% high and 3% (34 cases); dielectric constant κ 3% low and 37% (76 cases); Tauc gap 13% low and 23% (31 cases, and 1 with no value). Over amorphous materials of all sorts, they were 1% high and 2% for 50 bond lengths, and 1% high and 13% for 53 coordination numbers. No formation energy or thermal conductivity was compared. Those cases had ε∞ from VASP's finite field at one k-point, so the index and κ with our DFT code's ε∞ haven't been compared with measurements.", "properties": {"density": {"bar": "met", "least_change_taken_as_resolved": "12%"}, "Young's modulus": {"bar": "missed, with an error in a change of 21% (23% among films), against a bar of 11% and 64% for predicting no change", "least_change_taken_as_resolved": "26%"}, "refractive index": {"bar": "missed, with an error in a change of 4.1% among films, against a bar of 3.5% and 19% for predicting no change", "least_change_taken_as_resolved": "7%"}, "dielectric constant κ": {"bar": "missed, with an error in a change of 37% (45% among films), against a bar of 15% and 90% for predicting no change", "least_change_taken_as_resolved": "57%"}, "mean bond length": {"bar": "missed, with an error in a change of 2.7% among films, against a bar of 2% and 22% for predicting no change", "least_change_taken_as_resolved": "4%"}, "mean coordination number": {"bar": "missed, with an error in a change of 13% (15% among films), against a bar of 10% and 69% for predicting no change", "least_change_taken_as_resolved": "17%"}}}, "atoms_in_the_cell": {"Ga": 16, "In": 24, "O": 60}, "density_g_per_cm3": 6.483, "youngs_modulus_gpa": 117.348, "mean_coordination": 5.35, "mean_bond_length_angstrom": 2.073, "formation_energy_ev_per_atom": -1.882, "static_dielectric_constant": 15.479, "refractive_index": 2.124, "bulk_modulus_gpa": 122.739, "shear_modulus_gpa": 43.765, "electronic_dielectric_constant": 4.276, "hse06_gap_between_levels_at_gamma_ev": 2.322, "failures": [], "structure_from_the_learned_potential": {"cubic_cell_side_angstrom": 10.759, "positions_angstrom": {"Ga": [[0.569, 8.924, 6.935], [8.532, 4.663, 2.647], [2.62, 0.036, 7.176], [7.07, 7.181, 4.208], [4.285, 8.765, 7.879], [7.927, 1.382, 3.645], [4.725, 6.527, 9.789], [0.552, 5.396, 1.366], [1.619, 8.586, 1.716], [6.431, 9.653, 3.028], [8.717, 8.585, 9.174], [9.797, 5.847, 8.404], [2.526, 5.945, 3.79], [7.535, 4.922, 10.168], [4.352, 1.427, 8.98], [5.192, 3.861, 7.965]], "In": [[3.75, 4.09, 1.012], [1.542, 0.351, 10.167], [7.44, 1.262, 8.866], [2.534, 3.089, 5.614], [5.453, 1.033, 5.631], [10.654, 1.401, 7.288], [3.592, 9.17, 4.608], [10.34, 5.909, 5.016], [6.772, 6.409, 7.298], [5.666, 3.782, 3.724], [8.217, 3.602, 6.131], [3.279, 1.091, 2.636], [4.562, 9.746, 0.171], [4.86, 7.129, 2.086], [0.1, 2.622, 3.525], [9.438, 10.661, 1.283], [9.052, 7.487, 1.519], [6.613, 1.968, 0.888], [2.822, 6.341, 6.858], [1.345, 7.42, 9.564], [0.228, 9.763, 4.2], [10.138, 2.821, 10.634], [2.1, 4.09, 8.995], [8.162, 9.582, 6.185]], "O": [[0.878, 5.634, 8.109], [3.347, 8.173, 1.102], [3.524, 10.47, 8.896], [8.717, 9.028, 0.155], [5.925, 8.858, 1.423], [5.044, 5.694, 0.631], [3.454, 4.371, 7.19], [4.825, 7.19, 7.067], [3.029, 6.126, 9.32], [0.789, 2.384, 9.084], [7.841, 9.914, 8.204], [7.35, 0.36, 2.171], [10.228, 3.872, 1.751], [7.002, 2.38, 4.895], [8.701, 2.007, 7.382], [8.133, 6.798, 8.939], [10.641, 6.584, 0.139], [5.688, 1.932, 7.675], [1.564, 5.003, 5.061], [7.093, 10.584, 4.772], [10.318, 8.024, 8.305], [2.324, 8.247, 7.733], [4.436, 10.042, 6.468], [7.016, 5.407, 3.778], [1.798, 4.299, 0.408], [0.932, 10.563, 8.147], [3.028, 1.778, 7.323], [7.944, 8.407, 3.164], [1.185, 9.131, 10.719], [10.527, 9.016, 2.282], [5.736, 0.681, 10.126], [6.352, 4.474, 6.588], [4.052, 5.21, 3.036], [7.908, 5.661, 1.063], [1.863, 9.987, 5.707], [6.83, 3.206, 9.997], [0.325, 1.162, 0.894], [2.13, 9.853, 3.084], [4.359, 2.597, 4.827], [5.108, 8.301, 9.471], [9.727, 6.123, 3.003], [9.246, 4.404, 9.484], [7.635, 7.629, 5.89], [1.577, 6.611, 2.37], [2.933, 7.265, 4.963], [0.635, 2.281, 5.625], [9.717, 0.844, 3.428], [5.411, 8.044, 3.922], [4.75, 10.725, 3.661], [0.1, 7.895, 5.4], [8.614, 1.325, 10.621], [5.942, 5.363, 8.98], [2.119, 2.646, 3.291], [9.136, 5.415, 6.697], [9.409, 3.927, 4.376], [3.266, 0.612, 0.617], [4.865, 2.638, 1.978], [7.588, 3.012, 2.48], [4.004, 3.188, 9.575], [10.064, 10.286, 6.096]]}}, "structure_relaxed_by_dft": {"cubic_cell_side_angstrom": 10.736, "positions_angstrom": {"Ga": [[0.558, 8.914, 6.931], [8.523, 4.652, 2.636], [2.615, 0.032, 7.168], [7.047, 7.162, 4.208], [4.275, 8.744, 7.868], [7.918, 1.379, 3.637], [4.715, 6.508, 9.77], [0.521, 5.398, 1.376], [1.619, 8.571, 1.706], [6.42, 9.64, 3.031], [8.664, 8.555, 9.161], [9.778, 5.847, 8.395], [2.521, 5.928, 3.777], [7.513, 4.928, 10.141], [4.346, 1.42, 8.991], [5.167, 3.839, 7.924]], "In": [[3.729, 4.071, 1.019], [1.537, 0.371, 10.148], [7.43, 1.251, 8.847], [2.527, 3.083, 5.602], [5.454, 1.022, 5.629], [10.632, 1.402, 7.27], [3.592, 9.151, 4.593], [10.304, 5.907, 5.01], [6.74, 6.38, 7.278], [5.655, 3.773, 3.742], [8.201, 3.6, 6.115], [3.277, 1.096, 2.621], [4.573, 9.722, 0.175], [4.857, 7.1, 2.079], [0.11, 2.624, 3.51], [9.432, 10.646, 1.284], [9.02, 7.486, 1.521], [6.602, 1.969, 0.89], [2.784, 6.326, 6.836], [1.345, 7.413, 9.555], [0.229, 9.759, 4.187], [10.122, 2.818, 10.614], [2.092, 4.073, 8.976], [8.159, 9.552, 6.16]], "O": [[0.882, 5.608, 8.058], [3.356, 8.153, 1.078], [3.523, 10.43, 8.88], [8.702, 9.025, 0.157], [5.936, 8.818, 1.421], [5.046, 5.66, 0.632], [3.437, 4.36, 7.166], [4.789, 7.155, 7.053], [3.009, 6.108, 9.314], [0.786, 2.37, 9.067], [7.812, 9.896, 8.175], [7.342, 0.358, 2.156], [10.193, 3.849, 1.75], [6.989, 2.371, 4.894], [8.681, 2.008, 7.364], [8.082, 6.764, 8.951], [10.603, 6.582, 0.124], [5.673, 1.92, 7.66], [1.545, 4.993, 5.047], [7.08, 10.555, 4.76], [10.272, 7.986, 8.289], [2.307, 8.234, 7.722], [4.434, 10.02, 6.451], [7.016, 5.391, 3.764], [1.776, 4.291, 0.41], [0.917, 10.533, 8.142], [3.003, 1.783, 7.321], [7.947, 8.39, 3.181], [1.185, 9.131, 10.691], [10.507, 8.99, 2.282], [5.742, 0.667, 10.114], [6.315, 4.459, 6.524], [4.06, 5.192, 3.045], [7.887, 5.664, 1.069], [1.862, 9.976, 5.68], [6.836, 3.192, 9.973], [0.348, 1.174, 0.925], [2.139, 9.845, 3.064], [4.346, 2.573, 4.828], [5.131, 8.28, 9.451], [9.761, 6.108, 2.965], [9.24, 4.401, 9.474], [7.601, 7.614, 5.895], [1.606, 6.608, 2.337], [2.914, 7.256, 4.949], [0.63, 2.279, 5.604], [9.711, 0.838, 3.427], [5.392, 8.026, 3.918], [4.749, 10.707, 3.643], [0.069, 7.892, 5.388], [8.625, 1.309, 10.58], [5.913, 5.327, 8.944], [2.13, 2.666, 3.274], [9.089, 5.424, 6.69], [9.394, 3.929, 4.37], [3.272, 0.627, 0.599], [4.858, 2.63, 1.984], [7.576, 3.002, 2.47], [3.991, 3.183, 9.573], [10.043, 10.289, 6.082]]}}, "run_times": ["r²SCAN response to a field in our DFT code, 4 runs (100 atoms): 26 to 28 s each on one H100."]}